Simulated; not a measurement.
{"formula": "Ba2CuIO6", "space_group": "I4/mmm", "property": "electric field gradients and quadrupole couplings", "method": {"name": "r²SCAN", "program": "dft", "known_error": "In our tests on 74 crystals, none a known magnet or with a U, 83 quadrupole couplings lay typically 10% from the measured ones, but small ones can be far off, and in four salts with nearly degenerate d orbitals Fe's Mössbauer splittings were mostly 1.6 to 3 times too large."}, "notes": ["The gradients are for atoms at rest. Vzz is the tensor's principal value of largest size. A coupling is the size of eQVzz/h, for the isotope's tabulated quadrupole moment Q (Stone, IAEA, INDC(NDS)-0833, 2021). A site's number counts its element's sites in the structure's order.", "Spin–orbit coupling is left out, which can move the gradients at and beside I. In our tests it moved some heavy elements' by next to nothing, and Bi's in Bi₂Se₃ by over half.", "The gradients are those of the magnetic state, whose order, uneven filling of the orbitals or slight distortion can give a site a gradient or an asymmetry that the structure's symmetry forbids. Where it makes a site's atoms differ, the largest is given. An NQR line leaves out the hyperfine field of that order, which would split it.", "The remaining notes are on the crystal's structure and ground state.", "Without a U, r²SCAN can turn an insulating oxide or halide with moments into a metal.", "r²SCAN can give a metal moments that are too large, or that the real one lacks, and can choose the wrong order."], "caution": "Some of these results are doubtful; see the notes after them.", "structure": {"cell": {"a": 5.833, "c": 8.157}, "sites": [["Ba", "4d", 0, 0.5, 0.25], ["Cu", "2a", 0, 0, 0], ["I", "2b", 0, 0, 0.5], ["O", "4e", 0, 0, 0.2617], ["O", "8h", 0.2649, 0.2649, 0]], "relaxed_in": "r²SCAN", "starting_structure": "a calculated one from the Open Quantum Materials Database"}, "values": {"sites": {"Ba": {"Vzz_1e21_V_per_m2": 0.08, "asymmetry": 0.0, "isotope": "137Ba", "quadrupole_coupling_size_MHz": 0.438, "highest_NQR_line_MHz": 0.219}, "Cu": {"Vzz_1e21_V_per_m2": 1.41, "asymmetry": 0.0, "Vzz_axis": "along c (towards a neighbouring O)", "isotope": "63Cu", "quadrupole_coupling_size_MHz": 7.48, "highest_NQR_line_MHz": 3.74}, "I": {"Vzz_1e21_V_per_m2": 1.14, "asymmetry": 0.0, "isotope": "127I", "quadrupole_coupling_size_MHz": 18.9, "highest_NQR_line_MHz": 5.67}, "O1": {"Vzz_1e21_V_per_m2": 15.1, "asymmetry": 0.0, "isotope": "17O", "quadrupole_coupling_size_MHz": 9.35, "highest_NQR_line_MHz": 2.8}, "O2": {"Vzz_1e21_V_per_m2": 14.9, "asymmetry": 0.01, "isotope": "17O", "quadrupole_coupling_size_MHz": 9.25, "highest_NQR_line_MHz": 2.78}}}, "ground_state": {"method": "r²SCAN", "program": "dft", "energy_above_hull_meV_per_atom": 62, "magnetic_order": "ferromagnetic", "kind_of_order_is_decided_in_this_method": false}, "notes_on_the_results": {"notes": ["At Cu, a coarser mesh of k-points changes the gradient by 12%.", "By Löwdin's projections, Cu's d orbitals hold 9.62 electrons, and dxy + dx²−y² − (dxz + dyz)/2 − dz² is +0.06, with z along the axis of Vzz. These counts move charge from anions to cations, so they compare only between sites with like neighbours, and to about 0.03 electron. A positive imbalance makes Vzz more positive, but uneven p orbitals, which aren't counted, often outweigh it.", "At Ba, I, O1 and O2, a coarser mesh of k-points may change the gradient by up to a quarter, or by 0.04 × 10²¹ V/m² where it is small.", "The remaining notes are on the crystal's structure and ground state.", "The magnetic order is undecided, since no order with opposed spins was tried."]}, "run_times": {"this_property": ["r²SCAN single point with electric field gradients, 2 runs (10 atoms, spin-polarised): 16 s (11×11×11 k-mesh) and 24 s (14×14×14 k-mesh) on 16 vCPUs (AMD EPYC).", "r²SCAN single point (10 atoms, 9×9×9 k-mesh, spin-polarised): 39 s on 16 vCPUs (Intel Xeon).", "Together these used 21 vCPU-minutes."]}}